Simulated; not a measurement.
{"material": "amorphous Ca₀.₆La₀.₄O₁.₂ on Si", "family": "amorphous insulators on silicon, germanium and other cubic channels", "design": {"channel": "Si", "host": "Ca", "guest": "La", "share": 0.4, "nitrogen": 0}, "what": "one periodic stack of amorphous Ca₀.₆La₀.₄O₁.₂ and Si(001), with two interfaces", "formula": "Ca30La20O76Si88", "method": "A stack is periodic, with two abrupt interfaces on Si(001), and has no native oxide, interlayer, hydrogen or fixed charge. The insulator has just enough extra anions to take the electrons of the faces' cut bonds. The insulator was melted and quenched between the faces by the learned potential PET-MAD, with every mass set to 25 u, under restraints that keep the channel whole, its back bonds free of anions, the anions apart and the film unpolarised. Then r²SCAN relaxed it for up to about eight steps at one k-point, with the channel's inner planes held, and lined up the two sides by the potentials at their atoms. The insulator's edges are medians over 6 cells of the glass alone, which PET-MAD quenched and r²SCAN relaxed. They are from PBE0 with 1/ε∞ of exact exchange, in one snapshot of PET-MAD's zero-point and 300 K vibrations. The channel's edges are HSE06's at r²SCAN's lattice, with the valence edge raised as spin–orbit coupling raises r²SCAN's. The code is our DFT code, but for the channel's lattice and spin–orbit shift and the glass's ε∞, which are VASP's.", "check_against_measurements": {"summary": "This method failed its check, against internal photoemission from one group on 12 channels and photoemission from seven groups on silicon. Between channels, a change in the insulator's conduction edge over the channel's valence edge was 0.68 eV off (root mean square), where 0.5 was allowed and predicting no change gives 0.70. A change of insulator was 0.69 eV off for electrons, against 0.64, and 0.87 for holes, against 0.92. Without silica, both were about twice as far off as predicting no change. Against internal photoemission, the conduction edges of insulators other than silica lay 0.5 eV too low on silicon, on average, and 0.5 eV too high on germanium. Barriers for holes were 0.7 eV too high on average, and Al₂O₃'s and HfO₂'s on silicon 0.9 to 2.3 eV too high. Nine of the alloy channels weren't compared, SiGe among them. The channel's gap, which the barrier for electrons subtracts, is unchecked, as are the density, the permittivity and the bonds.", "properties": {}}, "caveats": ["The potential feels no long-range field, and it sets where the ions near the interface end up, and so the interface's dipole. Melting eight pairs again in r²SCAN moved their mean barriers by up to 0.7 eV, and the standard errors leave that out.", "A stack has a gap if r²SCAN gives it over 0.3 eV at its one k-point. The others are averaged in, and the mean is unsound if they are the majority.", "By our own rule, a cell is partly crystallised if its cations' strongest Bragg peak is over half a perfect crystal's. Glassy ones have 0.15 to 0.4 of it, and some lie between.", "The hybrid's gaps of these glasses can miss those of real films by about 2 eV either way. Silica's is 9.9 eV against a measured 8.9 (Afanas'ev and Stesmans, 2000)."], "this_stack": {"electron_barrier_ev": 1.127, "hole_barrier_ev": 2.439, "r2scan_gap_at_one_k_point_ev": 1.116}, "mean_of_all_stacks": {"electron_barrier_ev": 1.303, "hole_barrier_ev": 2.262, "percent_with_a_gap": 100.0}, "partly_crystallised": false, "strongest_bragg_peak_of_the_cations": 0.375, "mean_atom_of_the_channel_faces": {"bonds_to_insulator_anions": 2.0, "bonds_to_insulator_cations": 0.0, "bonds_along_the_face": 0.0, "share_with_under_four_bonds": 0.0}, "largest_force_left_ev_angstrom": 0.437, "quench_ps": 13.8, "structure_from_learned_potential": {"lattice_angstrom": [[10.88, 0.0, 0.0], [0.0, 10.88, 0.0], [0.0, 0.0, 33.398]], "sites_fractional": [["Si", 0.9805, 0.9702, 0.408], ["Si", 0.2795, 0.265, 0.4111], ["Si", 0.022, 0.5165, 0.4099], ["Si", 0.2324, 0.7206, 0.4131], ["Si", 0.5213, 0.0236, 0.4083], ["Si", 0.7333, 0.2252, 0.4097], ["Si", 0.4796, 0.4804, 0.4146], ["Si", 0.7749, 0.7663, 0.4026], ["Si", 0.1295, 0.3705, 0.3704], ["Si", 0.3813, 0.1289, 0.3668], ["Si", 0.129, 0.8664, 0.3691], ["Si", 0.3764, 0.6206, 0.3707], ["Si", 0.6254, 0.3754, 0.3709], ["Si", 0.8755, 0.1192, 0.3682], ["Si", 0.6262, 0.8782, 0.3669], ["Si", 0.8851, 0.6223, 0.3655], ["Si", 0.001, 0.2494, 0.328], ["Si", 0.2511, 0.9995, 0.3278], ["Si", 0.0044, 0.751, 0.3251], ["Si", 0.2504, 0.4987, 0.3276], ["Si", 0.5038, 0.2543, 0.3262], ["Si", 0.7501, 0.0009, 0.3254], ["Si", 0.4984, 0.7487, 0.3278], ["Si", 0.7501, 0.4984, 0.3274], ["Si", 0.125, 0.125, 0.285], ["Si", 0.375, 0.375, 0.285], ["Si", 0.125, 0.625, 0.285], ["Si", 0.375, 0.875, 0.285], ["Si", 0.625, 0.125, 0.285], ["Si", 0.875, 0.375, 0.285], ["Si", 0.625, 0.625, 0.285], ["Si", 0.875, 0.875, 0.285], ["Si", 0.0, 0.0, 0.2443], ["Si", 0.25, 0.25, 0.2443], ["Si", 0.0, 0.5, 0.2443], ["Si", 0.25, 0.75, 0.2443], ["Si", 0.5, 0.0, 0.2443], ["Si", 0.75, 0.25, 0.2443], ["Si", 0.5, 0.5, 0.2443], ["Si", 0.75, 0.75, 0.2443], ["Si", 0.125, 0.375, 0.2036], ["Si", 0.375, 0.125, 0.2036], ["Si", 0.125, 0.875, 0.2036], ["Si", 0.375, 0.625, 0.2036], ["Si", 0.625, 0.375, 0.2036], ["Si", 0.875, 0.125, 0.2036], ["Si", 0.625, 0.875, 0.2036], ["Si", 0.875, 0.625, 0.2036], ["Si", 0.0, 0.25, 0.1629], ["Si", 0.25, 0.0, 0.1629], ["Si", 0.0, 0.75, 0.1629], ["Si", 0.25, 0.5, 0.1629], ["Si", 0.5, 0.25, 0.1629], ["Si", 0.75, 0.0, 0.1629], ["Si", 0.5, 0.75, 0.1629], ["Si", 0.75, 0.5, 0.1629], ["Si", 0.125, 0.125, 0.1222], ["Si", 0.375, 0.375, 0.1222], ["Si", 0.125, 0.625, 0.1222], ["Si", 0.375, 0.875, 0.1222], ["Si", 0.625, 0.125, 0.1222], ["Si", 0.875, 0.375, 0.1222], ["Si", 0.625, 0.625, 0.1222], ["Si", 0.875, 0.875, 0.1222], ["Si", 0.9972, 0.0029, 0.0812], ["Si", 0.2435, 0.2545, 0.0781], ["Si", 0.0035, 0.496, 0.0816], ["Si", 0.253, 0.7461, 0.0816], ["Si", 0.4941, 0.005, 0.0801], ["Si", 0.7492, 0.2513, 0.0832], ["Si", 0.4934, 0.507, 0.0817], ["Si", 0.7477, 0.7532, 0.0802], ["Si", 0.1153, 0.3762, 0.034], ["Si", 0.3699, 0.1337, 0.0366], ["Si", 0.1271, 0.8748, 0.0436], ["Si", 0.37, 0.6212, 0.0365], ["Si", 0.6257, 0.3838, 0.0459], ["Si", 0.8695, 0.1293, 0.0403], ["Si", 0.6152, 0.875, 0.0388], ["Si", 0.8797, 0.6231, 0.0433], ["Si", 0.9558, 0.2764, 0.9941], ["Si", 0.2596, 0.9799, 0.9998], ["Si", 0.0226, 0.7285, 0.0041], ["Si", 0.2256, 0.5186, 0.9925], ["Si", 0.5222, 0.2564, 0.0023], ["Si", 0.7142, 0.029, 0.0017], ["Si", 0.4712, 0.7709, 0.9962], ["Si", 0.7584, 0.4939, 0.0044], ["O", 0.1862, 0.0034, 0.9589], ["O", 0.1874, 0.7838, 0.6008], ["Ca", 0.1964, 0.9444, 0.7273], ["O", 0.7216, 0.6031, 0.5214], ["Ca", 0.4399, 0.4534, 0.8127], ["O", 0.9981, 0.9545, 0.8979], ["O", 0.47, 0.7419, 0.534], ["Ca", 0.9561, 0.9392, 0.5577], ["O", 0.9653, 0.7859, 0.9635], ["O", 0.2634, 0.5484, 0.5423], ["La", 0.9249, 0.4328, 0.6832], ["O", 0.1578, 0.3317, 0.7109], ["La", 0.8521, 0.6457, 0.9156], ["Ca", 0.0854, 0.176, 0.6665], ["La", 0.9745, 0.2709, 0.5765], ["Ca", 0.7047, 0.2604, 0.9277], ["La", 0.0357, 0.2284, 0.7691], ["O", 0.9741, 0.2107, 0.9511], ["O", 0.6526, 0.0748, 0.6053], ["Ca", 0.9673, 0.9973, 0.961], ["O", 0.0403, 0.0247, 0.4481], ["Ca", 0.3746, 0.2303, 0.916], ["O", 0.5066, 0.7377, 0.9501], ["O", 0.5358, 0.2939, 0.5277], ["O", 0.8451, 0.3797, 0.9845], ["O", 0.8866, 0.1314, 0.5284], ["O", 0.725, 0.4824, 0.7087], ["Ca", 0.2463, 0.9885, 0.4608], ["O", 0.8764, 0.8655, 0.4225], ["O", 0.7196, 0.7003, 0.4421], ["O", 0.9599, 0.4666, 0.4511], ["O", 0.5325, 0.9312, 0.8419], ["O", 0.9082, 0.821, 0.7106], ["O", 0.2404, 0.1974, 0.4523], ["Ca", 0.3311, 0.7306, 0.6449], ["O", 0.8319, 0.6205, 0.813], ["O", 0.2897, 0.0911, 0.6773], ["O", 0.2029, 0.7535, 0.6952], ["La", 0.8424, 0.9826, 0.7459], ["O", 0.6795, 0.0453, 0.7006], ["Ca", 0.6958, 0.1262, 0.4995], ["O", 0.5047, 0.1273, 0.7699], ["Ca", 0.022, 0.7756, 0.6575], ["Ca", 0.835, 0.7731, 0.4943], ["O", 0.6298, 0.1205, 0.4247], ["O", 0.4422, 0.8948, 0.6235], ["O", 0.5075, 0.3269, 0.9597], ["Ca", 0.6623, 0.7426, 0.828], ["O", 0.3763, 0.374, 0.4252], ["La", 0.0, 0.1509, 0.8732], ["O", 0.3397, 0.8781, 0.7748], ["Ca", 0.3379, 0.2275, 0.7338], ["O", 0.3944, 0.4004, 0.8782], ["Ca", 0.8231, 0.0528, 0.6434], ["Ca", 0.8177, 0.6622, 0.7428], ["O", 0.9697, 0.4774, 0.5605], ["Ca", 0.1481, 0.8176, 0.917], ["La", 0.3215, 0.2298, 0.5255], ["Ca", 0.5293, 0.9285, 0.7561], ["La", 0.2335, 0.5366, 0.7241], ["O", 0.8157, 0.2294, 0.7672], ["Ca", 0.1321, 0.5334, 0.6005], ["O", 0.5011, 0.6277, 0.8495], ["Ca", 0.5839, 0.2709, 0.5924], ["O", 0.6165, 0.4877, 0.5994], ["La", 0.5873, 0.9159, 0.9111], ["O", 0.5475, 0.1301, 0.8966], ["Ca", 0.7464, 0.4935, 0.4636], ["La", 0.6156, 0.8745, 0.5725], ["La", 0.5209, 0.5314, 0.5367], ["La", 0.5105, 0.0676, 0.6591], ["Ca", 0.5557, 0.4893, 0.6647], ["O", 0.8122, 0.8261, 0.5926], ["O", 0.37, 0.8822, 0.988], ["O", 0.4091, 0.4219, 0.7453], ["La", 0.632, 0.1324, 0.8311], ["O", 0.0096, 0.5354, 0.7421], ["O", 0.6998, 0.8286, 0.7692], ["O", 0.3785, 0.1899, 0.5941], ["O", 0.1315, 0.333, 0.6194], ["La", 0.3111, 0.0313, 0.8258], ["O", 0.0129, 0.3679, 0.8341], ["Ca", 0.087, 0.496, 0.5068], ["O", 0.1195, 0.2945, 0.5213], ["O", 0.9649, 0.5843, 0.6409], ["La", 0.6378, 0.2894, 0.7367], ["O", 0.0387, 0.6507, 0.8803], ["O", 0.7184, 0.4674, 0.8952], ["O", 0.2133, 0.8643, 0.8548], ["O", 0.7855, 0.2711, 0.4529], ["O", 0.9708, 0.0369, 0.8122], ["O", 0.7399, 0.793, 0.8881], ["O", 0.2192, 0.1245, 0.7753], ["O", 0.7542, 0.9882, 0.9568], ["La", 0.188, 0.4372, 0.8758], ["La", 0.2393, 0.7569, 0.5313], ["Ca", 0.9955, 0.2112, 0.4737], ["O", 0.7912, 0.2164, 0.8692], ["Ca", 0.3361, 0.7309, 0.8235], ["O", 0.2603, 0.0124, 0.5312], ["O", 0.0347, 0.0359, 0.6138], ["O", 0.4566, 0.9717, 0.4481], ["O", 0.2683, 0.474, 0.9487], ["O", 0.2399, 0.5459, 0.8136], ["Ca", 0.536, 0.7878, 0.4712], ["Ca", 0.3166, 0.3225, 0.6446], ["Ca", 0.0326, 0.5663, 0.808], ["O", 0.2849, 0.7766, 0.4547], ["O", 0.6237, 0.1471, 0.9906], ["O", 0.6108, 0.3369, 0.8082], ["O", 0.1295, 0.6362, 0.9849], ["O", 0.0277, 0.7743, 0.5207], ["O", 0.5194, 0.2844, 0.6687], ["O", 0.3433, 0.5285, 0.6584], ["Ca", 0.8202, 0.6001, 0.5838], ["O", 0.6828, 0.9152, 0.5087], ["O", 0.129, 0.6148, 0.4263], ["La", 0.5212, 0.5344, 0.9146], ["O", 0.019, 0.0746, 0.7195], ["Ca", 0.9944, 0.8535, 0.8429], ["La", 0.2522, 0.0035, 0.6025], ["La", 0.7909, 0.4111, 0.8325], ["O", 0.2105, 0.2104, 0.8739], ["O", 0.8857, 0.2503, 0.6472], ["O", 0.701, 0.5726, 0.9687], ["O", 0.5315, 0.5319, 0.4568]]}, "structure_after_r2scan": {"lattice_angstrom": [[10.88, 0.0, 0.0], [0.0, 10.88, 0.0], [0.0, 0.0, 33.398]], "sites_fractional": [["Si", 0.9794, 0.9731, 0.4068], ["Si", 0.2787, 0.2637, 0.4094], ["Si", 0.0236, 0.5151, 0.4088], ["Si", 0.2327, 0.7207, 0.4118], ["Si", 0.5184, 0.0252, 0.4066], ["Si", 0.7322, 0.2243, 0.4077], ["Si", 0.4799, 0.4776, 0.4126], ["Si", 0.7749, 0.768, 0.4039], ["Si", 0.1292, 0.37, 0.3693], ["Si", 0.38, 0.1293, 0.3652], ["Si", 0.1286, 0.8674, 0.3688], ["Si", 0.3766, 0.6204, 0.3699], ["Si", 0.6251, 0.3748, 0.3695], ["Si", 0.8749, 0.1196, 0.3668], ["Si", 0.6254, 0.8764, 0.3671], ["Si", 0.8828, 0.6228, 0.3661], ["Si", 0.0005, 0.2495, 0.3271], ["Si", 0.2503, 0.9987, 0.3271], ["Si", 0.0036, 0.7503, 0.3253], ["Si", 0.2505, 0.4986, 0.3269], ["Si", 0.5036, 0.254, 0.3252], ["Si", 0.7489, 0.9995, 0.3252], ["Si", 0.4985, 0.7484, 0.3273], ["Si", 0.7503, 0.4989, 0.327], ["Si", 0.125, 0.125, 0.285], ["Si", 0.375, 0.375, 0.285], ["Si", 0.125, 0.625, 0.285], ["Si", 0.375, 0.875, 0.285], ["Si", 0.625, 0.125, 0.285], ["Si", 0.875, 0.375, 0.285], ["Si", 0.625, 0.625, 0.285], ["Si", 0.875, 0.875, 0.285], ["Si", 0.0, 0.0, 0.2443], ["Si", 0.25, 0.25, 0.2443], ["Si", 0.0, 0.5, 0.2443], ["Si", 0.25, 0.75, 0.2443], ["Si", 0.5, 0.0, 0.2443], ["Si", 0.75, 0.25, 0.2443], ["Si", 0.5, 0.5, 0.2443], ["Si", 0.75, 0.75, 0.2443], ["Si", 0.125, 0.375, 0.2036], ["Si", 0.375, 0.125, 0.2036], ["Si", 0.125, 0.875, 0.2036], ["Si", 0.375, 0.625, 0.2036], ["Si", 0.625, 0.375, 0.2036], ["Si", 0.875, 0.125, 0.2036], ["Si", 0.625, 0.875, 0.2036], ["Si", 0.875, 0.625, 0.2036], ["Si", 0.0, 0.25, 0.1629], ["Si", 0.25, 0.0, 0.1629], ["Si", 0.0, 0.75, 0.1629], ["Si", 0.25, 0.5, 0.1629], ["Si", 0.5, 0.25, 0.1629], ["Si", 0.75, 0.0, 0.1629], ["Si", 0.5, 0.75, 0.1629], ["Si", 0.75, 0.5, 0.1629], ["Si", 0.125, 0.125, 0.1222], ["Si", 0.375, 0.375, 0.1222], ["Si", 0.125, 0.625, 0.1222], ["Si", 0.375, 0.875, 0.1222], ["Si", 0.625, 0.125, 0.1222], ["Si", 0.875, 0.375, 0.1222], ["Si", 0.625, 0.625, 0.1222], ["Si", 0.875, 0.875, 0.1222], ["Si", 0.9991, 0.0011, 0.0811], ["Si", 0.247, 0.2521, 0.078], ["Si", 0.0037, 0.4964, 0.0814], ["Si", 0.2549, 0.7448, 0.0816], ["Si", 0.4961, 0.0036, 0.0795], ["Si", 0.7514, 0.2475, 0.0829], ["Si", 0.4945, 0.5055, 0.0814], ["Si", 0.7471, 0.7544, 0.0803], ["Si", 0.1193, 0.3751, 0.0347], ["Si", 0.375, 0.1323, 0.0354], ["Si", 0.1311, 0.8749, 0.0438], ["Si", 0.3722, 0.6211, 0.0358], ["Si", 0.6265, 0.3799, 0.0462], ["Si", 0.871, 0.1235, 0.0393], ["Si", 0.6156, 0.8737, 0.0375], ["Si", 0.8812, 0.628, 0.0436], ["Si", 0.9594, 0.2757, 0.9959], ["Si", 0.2619, 0.9791, 0.9993], ["Si", 0.0267, 0.7318, 0.004], ["Si", 0.2269, 0.5183, 0.9928], ["Si", 0.5312, 0.2526, 0.0003], ["Si", 0.7175, 0.0219, 0.9987], ["Si", 0.4711, 0.7706, 0.9945], ["Si", 0.7597, 0.4942, 0.0069], ["O", 0.1851, 0.0099, 0.9595], ["O", 0.1908, 0.7714, 0.6041], ["Ca", 0.1941, 0.9129, 0.7332], ["O", 0.7242, 0.5823, 0.519], ["Ca", 0.4495, 0.4441, 0.8151], ["O", 0.0123, 0.9536, 0.8935], ["O", 0.4749, 0.7387, 0.5322], ["Ca", 0.9547, 0.9471, 0.5563], ["O", 0.9714, 0.7916, 0.9633], ["O", 0.263, 0.5491, 0.5422], ["La", 0.9377, 0.4251, 0.6756], ["O", 0.192, 0.3186, 0.7094], ["La", 0.8623, 0.634, 0.9214], ["Ca", 0.1185, 0.1668, 0.667], ["La", 0.9863, 0.2697, 0.5752], ["Ca", 0.7502, 0.2747, 0.9315], ["La", 0.0362, 0.2645, 0.7624], ["O", 0.9656, 0.217, 0.9511], ["O", 0.6598, 0.0674, 0.6094], ["Ca", 0.9691, 0.0028, 0.9557], ["O", 0.0373, 0.0298, 0.4468], ["Ca", 0.3766, 0.2174, 0.917], ["O", 0.5101, 0.7329, 0.9488], ["O", 0.5442, 0.2799, 0.5303], ["O", 0.8536, 0.3861, 0.9869], ["O", 0.8874, 0.1375, 0.5274], ["O", 0.7397, 0.4716, 0.7079], ["Ca", 0.2397, 0.986, 0.4599], ["O", 0.8759, 0.8698, 0.4207], ["O", 0.722, 0.7049, 0.4441], ["O", 0.9664, 0.4599, 0.45], ["O", 0.5724, 0.9093, 0.8322], ["O", 0.9702, 0.8255, 0.7219], ["O", 0.2386, 0.1955, 0.4503], ["Ca", 0.3469, 0.7238, 0.6455], ["O", 0.8489, 0.6198, 0.808], ["O", 0.2945, 0.064, 0.6837], ["O", 0.2231, 0.7355, 0.6974], ["La", 0.8491, 0.9792, 0.7474], ["O", 0.6826, 0.067, 0.7052], ["Ca", 0.6951, 0.1332, 0.4981], ["O", 0.501, 0.1189, 0.7762], ["Ca", 0.0469, 0.771, 0.6615], ["Ca", 0.8285, 0.768, 0.5016], ["O", 0.6273, 0.1216, 0.4227], ["O", 0.4462, 0.8928, 0.6226], ["O", 0.5184, 0.3199, 0.9569], ["Ca", 0.6725, 0.7251, 0.8222], ["O", 0.3751, 0.3731, 0.4233], ["La", 0.0073, 0.1353, 0.8603], ["O", 0.3395, 0.8713, 0.7786], ["Ca", 0.3394, 0.2037, 0.74], ["O", 0.4003, 0.3915, 0.8793], ["Ca", 0.8306, 0.091, 0.6509], ["Ca", 0.8385, 0.6532, 0.7399], ["O", 0.9766, 0.4781, 0.5586], ["Ca", 0.1578, 0.8234, 0.9161], ["La", 0.3312, 0.2175, 0.5253], ["Ca", 0.5336, 0.9185, 0.7627], ["La", 0.2588, 0.5218, 0.7259], ["O", 0.8223, 0.2386, 0.7741], ["Ca", 0.1267, 0.5468, 0.5988], ["O", 0.517, 0.6181, 0.8505], ["Ca", 0.6157, 0.2722, 0.5952], ["O", 0.6187, 0.4916, 0.5979], ["La", 0.5882, 0.8965, 0.904], ["O", 0.5085, 0.0944, 0.885], ["Ca", 0.7496, 0.4933, 0.4598], ["La", 0.6127, 0.8812, 0.5698], ["La", 0.5248, 0.5269, 0.5343], ["La", 0.5143, 0.0644, 0.661], ["Ca", 0.5742, 0.4837, 0.6638], ["O", 0.8061, 0.8031, 0.5733], ["O", 0.3675, 0.8784, 0.9847], ["O", 0.4313, 0.3996, 0.747], ["La", 0.6502, 0.1273, 0.8311], ["O", 0.0288, 0.4964, 0.7426], ["O", 0.7047, 0.8046, 0.758], ["O", 0.3531, 0.1834, 0.5954], ["O", 0.1165, 0.3552, 0.628], ["La", 0.3292, 0.0364, 0.8308], ["O", 0.0232, 0.3693, 0.8307], ["Ca", 0.0969, 0.4877, 0.5053], ["O", 0.1299, 0.2898, 0.521], ["O", 0.9587, 0.5983, 0.6417], ["La", 0.6427, 0.2899, 0.7387], ["O", 0.0375, 0.6516, 0.8795], ["O", 0.7388, 0.4627, 0.8974], ["O", 0.2793, 0.8695, 0.8667], ["O", 0.7861, 0.2712, 0.4505], ["O", 0.9182, 0.9997, 0.8134], ["O", 0.7567, 0.7749, 0.8844], ["O", 0.1935, 0.125, 0.7825], ["O", 0.7524, 0.9782, 0.9536], ["La", 0.1944, 0.4257, 0.8766], ["La", 0.2424, 0.7562, 0.5298], ["Ca", 0.9966, 0.2154, 0.4724], ["O", 0.8047, 0.2128, 0.8714], ["Ca", 0.3504, 0.7265, 0.8272], ["O", 0.2698, 0.0033, 0.5309], ["O", 0.0371, 0.0488, 0.6133], ["O", 0.4492, 0.9759, 0.4459], ["O", 0.2697, 0.473, 0.9489], ["O", 0.2547, 0.5417, 0.8126], ["Ca", 0.5349, 0.7961, 0.4695], ["Ca", 0.3224, 0.3336, 0.6436], ["Ca", 0.0493, 0.5689, 0.8065], ["O", 0.2867, 0.7749, 0.4536], ["O", 0.6346, 0.1461, 0.9884], ["O", 0.6208, 0.3348, 0.8105], ["O", 0.1264, 0.6318, 0.9848], ["O", 0.0372, 0.7907, 0.5189], ["O", 0.5274, 0.2812, 0.6624], ["O", 0.3674, 0.5268, 0.6622], ["Ca", 0.8154, 0.5886, 0.5816], ["O", 0.6711, 0.9239, 0.5056], ["O", 0.1293, 0.6149, 0.4246], ["La", 0.529, 0.5238, 0.916], ["O", 0.98, 0.1166, 0.7102], ["Ca", 0.9341, 0.8271, 0.8491], ["La", 0.2565, 0.9922, 0.6017], ["La", 0.8035, 0.4104, 0.8325], ["O", 0.2112, 0.2089, 0.8755], ["O", 0.8489, 0.2824, 0.6329], ["O", 0.6971, 0.5644, 0.97], ["O", 0.5339, 0.5267, 0.4548]]}, "definitions": "The barrier for holes is the channel's valence edge less the insulator's, and that for electrons is the insulator's conduction edge less the channel's. By our own rule, the glass's valence edge passes over one filled level for every 20 anions, which in oxides usually puts it 0.2 to 0.7 eV under the highest, and with nitrogen can put it further. Its conduction edge passes over up to as many empty levels that are spread over fewer than ten atoms.", "run_times": ["r²SCAN and HSE06 on the channel's crystal in our DFT code (8 atoms): 26 s on 16 vCPUs (Intel Xeon).", "melt, quench and vibrations of the glass with PET-MAD, 6 runs (99 atoms): 1,885 to 1,964 s each on 4 vCPUs (AMD EPYC).", "r²SCAN relaxation of the glass in our DFT code, 6 runs (99 atoms): 185 to 927 s each on 16 vCPUs (AMD EPYC, Intel Xeon).", "levels of the glass in our DFT code, once with HSE06 and twice with dielectric-dependent PBE0, 6 runs (99 atoms): 221 to 698 s each on 16 vCPUs (AMD EPYC).", "melt and quench of the insulator on the channel with PET-MAD, 10 runs (214 atoms): 634 to 1,375 s each on 16 vCPUs (AMD EPYC, Intel Xeon).", "r²SCAN relaxation of the stack in our DFT code, 10 runs (214 atoms): 192 to 502 s each on 16 vCPUs (AMD EPYC, Intel Xeon)."]}